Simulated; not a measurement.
{"material": "amorphous Si₆₀Al₂₃Ca₁₇ oxynitride with 59% N", "nominal_atomic_percent": {"Al": 9.9, "Ca": 7.31, "N": 33.62, "O": 23.36, "Si": 25.81}, "how_its_cells_were_made": "The learned potential PET-MAD-S 1.6 cooled 6 melts of about 101 atoms (starting temperature 3600 to 4300 K) at 79 to 95 K/ps, with its pressure corrected to DFT's, to 45% of their starting temperature, and then to 300 K in a few ps. VASP, in r²SCAN+rVV10 without spin, then relaxed each glass's atoms and volume at 0 K. Springs kept the hot anions from pairing. So fast a quench leaves more disorder than a real glass has, and the composition may really crystallise or unmix.", "cell": "Number 3 of 6. One cell's values scatter about the glass's.", "atoms_in_the_cell": {"Al": 10, "Ca": 7, "N": 34, "O": 23, "Si": 26}, "structure": {"method": "A learned potential's quench, last relaxed in r²SCAN+rVV10 by our DFT code.", "cubic_cell_side_angstrom": 10.633, "positions_angstrom": {"Al": [[2.98, 3.16, 3.17], [7.67, 8.4, 2.99], [9.92, 0.51, 6.27], [7.39, 5.95, 9.76], [6.79, 9.46, 0.13], [4.0, 9.89, 4.95], [2.09, 1.88, 5.32], [0.48, 1.55, 8.41], [0.39, 4.02, 2.79], [6.52, 2.01, 10.0]], "Ca": [[8.4, 7.87, 7.42], [5.68, 4.72, 7.39], [4.13, 1.23, 1.16], [2.04, 8.13, 0.01], [3.8, 10.44, 8.03], [7.34, 1.49, 2.29], [8.59, 5.42, 4.65]], "N": [[6.05, 2.81, 5.63], [1.46, 7.61, 2.23], [10.16, 10.62, 7.96], [0.09, 10.47, 2.49], [10.02, 3.0, 9.02], [4.23, 7.53, 2.82], [3.6, 0.94, 5.86], [10.23, 3.5, 1.22], [3.49, 6.25, 0.29], [5.68, 5.92, 9.26], [9.95, 5.55, 2.77], [3.57, 8.02, 8.59], [5.66, 0.12, 4.52], [5.71, 5.77, 1.91], [7.92, 5.01, 0.6], [4.69, 2.53, 3.48], [2.01, 1.64, 3.45], [8.1, 10.07, 3.63], [3.14, 3.13, 0.09], [0.8, 4.89, 6.95], [4.4, 8.32, 5.95], [10.42, 9.1, 10.4], [8.13, 0.96, 5.92], [0.6, 2.0, 6.44], [8.85, 3.59, 6.48], [10.41, 0.91, 10.46], [3.41, 5.71, 6.89], [7.21, 2.71, 8.26], [2.19, 10.41, 1.12], [7.15, 3.89, 3.15], [10.3, 6.5, 0.54], [6.67, 7.36, 4.14], [4.91, 5.19, 4.53], [2.6, 9.49, 3.87]], "O": [[7.33, 8.47, 1.37], [8.14, 2.05, 0.22], [6.11, 0.41, 0.5], [4.75, 1.58, 9.24], [9.77, 6.83, 5.98], [5.09, 8.13, 0.13], [2.21, 1.26, 8.83], [10.5, 7.18, 8.48], [3.21, 3.42, 7.92], [2.5, 6.51, 4.46], [10.62, 3.74, 4.48], [10.38, 9.94, 5.1], [8.34, 5.24, 8.48], [9.53, 8.11, 3.07], [5.95, 3.11, 0.77], [6.62, 6.66, 6.67], [2.16, 4.41, 2.1], [7.05, 9.13, 6.09], [2.68, 3.79, 4.9], [8.24, 7.52, 9.66], [1.91, 5.11, 9.43], [1.65, 7.63, 6.73], [7.94, 10.06, 9.53]], "Si": [[9.84, 7.53, 9.96], [7.24, 10.44, 5.06], [2.26, 4.76, 7.87], [10.58, 7.02, 2.22], [6.67, 4.38, 1.55], [3.3, 5.3, 5.18], [6.08, 7.82, 5.73], [3.27, 7.46, 7.01], [2.62, 7.81, 3.38], [1.82, 0.03, 2.84], [9.55, 10.34, 9.47], [4.93, 1.59, 4.98], [9.7, 2.46, 10.62], [8.69, 3.69, 8.24], [5.42, 6.44, 3.46], [4.66, 6.94, 1.3], [9.48, 5.06, 1.15], [4.51, 7.0, 9.55], [0.5, 10.38, 0.83], [7.51, 2.39, 6.55], [9.78, 9.72, 3.63], [5.8, 3.7, 4.12], [10.55, 3.56, 6.09], [0.37, 6.62, 6.97], [2.67, 4.7, 0.3], [3.32, 2.41, 9.23]]}}, "density": {"method": "The volume that VASP's r²SCAN+rVV10 gave after the learned potential's quench.", "known_error": "It was 4% from the measured density (root mean square) in 45 oxide glasses and dense films.", "g_per_cm3": 2.94}, "thermal_conductivity": {"method": "Calculated by the harmonic theory of Allen and Feldman, in r²SCAN+rVV10 without spin, by our plane-wave PAW DFT code. That relaxed the cell's atoms again at its volume, to 0.003 eV/Å, and found its force constants by perturbation theory, at 500 eV and Γ. They were interpolated to 4×4×4 wavevectors, with the long-ranged forces of the Born charges. A mode's diffusivity sums its couplings to the others by the heat flux, and we gave that sum's delta function a Gaussian's standard deviation of 1.6 meV, which is four spacings of the lower half of the modes. The modes have Bose–Einstein statistics, and the structure is frozen at every temperature. Anharmonicity, the long free paths of sound waves, any electrons' heat and a film's interfaces are left out.", "known_error": "It usually reads low, and it failed its check on films. For about 55 bulk oxide glasses at room temperature, it gave a median 0.8 of the measured value, and 0.65 to 1.1 for eight in ten. About a quarter of those were measured as diffusivities, which we multiplied by our own heat capacities. For 19 oxide and nitride films the median was 0.8 too, but that range was 0.5 to 1.6, and it predicted the changes between one laboratory's films no better than assuming none. In–Zn and In–Ga–Zn oxides read 0.45 to 0.75, and no oxide of Hf or Zr could be checked. Other temperatures are nearly unchecked, and the cold values can be much lower still, as Si₃N₄'s was at 100 K.", "at_300_k_w_per_m_k": 1.11, "along_x_y_and_z_at_300_k_w_per_m_k": [1.09, 1.11, 1.14], "by_temperature_w_per_m_k": {"100 K": 0.453, "150 K": 0.696, "200 K": 0.878, "250 K": 1.01, "300 K": 1.11, "400 K": 1.25, "500 K": 1.33, "600 K": 1.38}}, "dielectric_response": {"method": "Perturbation theory in r²SCAN+rVV10 by our DFT code, on a shifted 2×2×2 mesh, with the ions' part from the harmonic modes at Γ. One soft mode can dominate that part in a cell.", "known_error": "These weren't themselves checked against measurements. In 356 oxide cells both constants were a median 2% above those of a method in VASP, whose static constant erred by about 25% against measured oxides. That one was 1.6 to 1.8 times too high for five of nine films with much La or Zr, and only 0.4 to 0.6 of the four highest measured constants, those of Nb₂O₅, SrTa₂O₆, LaLuO₃ and a bismuth borate.", "electronic_dielectric_constant": 3.47, "static_dielectric_constant": 10.3, "mean_born_charges_e": {"Al": 2.76, "Ca": 2.43, "N": -2.33, "O": -1.99, "Si": 3.08}}, "run_times": ["r²SCAN+rVV10 relaxation, perturbation theory with a field and Allen–Feldman sums in our DFT code (100 atoms): 388 s on 16 vCPUs (AMD EPYC)."]}